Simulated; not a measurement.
{"formula": "Ba2LuO4", "space_group": "I4/mmm", "property": "surface energy and work function", "of": {"face": "(1 0 3)", "termination": "half a plane of O, with Ba at 1.36 Å beneath it as cut"}, "method": {"name": "r²SCAN on a slab", "program": "dft", "known_error": "In our r²SCAN tests on four faces of Fe and Ni, work functions were 0.25 to 1.0 eV too low, and Fe's mean surface energy matched measurement; other magnets' are untested."}, "notes": ["Those differ slightly, which adds to the error of any difference between the runs, and can by itself fail a check.", "The slab was started in the crystal's magnetic order, and no other was tried at the face.", "The surface stress is rough: in our test on one face of a metal, it went from 0.8 to 1.9 N/m with the mesh and the thickness.", "The cut leaves half of one plane on each side, and a face that ends in a whole plane can have very different values.", "The cut breaks 20.1 Ba–O (2.88 to 3.04 Å) and 7.6 Lu–O (2.14 to 2.18 Å) bonds per nm², for the two new faces together.", "The slab is bare and stoichiometric. A learned potential (PET-OMat) chose its cut and starting positions, from which r²SCAN relaxed it. A reconstruction may have been missed, and no other thickness was tried.", "The remaining notes are on the crystal's structure and ground state.", "r²SCAN can give a metal moments that are too large, or that the real one lacks, and can choose the wrong order."], "caution": "The crystal's structure or ground state is in some doubt; see the notes after the results.", "structure": {"cell": {"a": 4.283, "c": 13.367}, "sites": [["Ba", "4e", 0, 0, 0.356], ["Lu", "2a", 0, 0, 0], ["O", "4c", 0, 0.5, 0], ["O", "4e", 0, 0, 0.1633]], "relaxed_in": "r²SCAN", "starting_structure": "a calculated one from the Alexandria database", "slab": {"atoms": 56, "thickness_A": 12.4, "surface_cell": {"a": 8.57, "b": 9.51, "gamma": 103.0}}}, "values": {"surface_energy_J_per_m2": 0.61, "work_function_eV": 4.77, "tensile_surface_stress_averaged_over_directions_N_per_m": 0.1, "outer_atoms_move_out_from_slab_middle_A": {"O": {"least": -0.78, "greatest": -0.03}}}, "ground_state": {"method": "r²SCAN", "program": "dft", "energy_above_hull_meV_per_atom": 48, "magnetic_order": "ferromagnetic"}, "notes_on_the_results": {"notes": ["Relaxing forms new O–O bonds of 1.33 Å.", "The remaining notes are on the crystal's structure and ground state.", "The crystal's carriers and moments are those of holes in its anions' p bands. A functional without exact exchange spreads such holes too far, and so can a hybrid on the same symmetric structure. A real crystal would probably trap them, on single anions or in bonds between two, and not be a magnetic metal."]}, "run_times": {"this_property": ["The learned potential PET-OMat, first guess at the structure, which DFT may not use (7 atoms): 10 s on 4 vCPUs (AMD EPYC).", "The learned potential PET-OMat, screening and relaxations of candidate slabs, 3 runs (at most 96 atoms): from 29 s (1 face) to 4.7 min (13 faces) on 16 vCPUs, summing to 6.1 min.", "r²SCAN relaxation in a fixed cell, 3 runs (spin-polarised, cell with vacuum): from 92 s (42 atoms, 27 k-points, 6 steps) to 2.3 min (28 atoms, 45 k-points, 6 steps) on 16 vCPUs (AMD EPYC), summing to 5.5 min.", "r²SCAN single point, 5 runs (spin-polarised): from 57 s (14 atoms, 832 k-points) to 2.9 min (28 atoms, 91 k-points, cell with vacuum) on 16 vCPUs (AMD EPYC), summing to 9.8 min.", "r²SCAN single point, 2 runs (14 atoms, spin-polarised): 1.8 min (882 k-points) and 1.9 min (910 k-points) on 16 vCPUs.", "r²SCAN relaxation in a fixed cell (56 atoms, 20 k-points, spin-polarised, cell with vacuum, 11 steps): 5.4 min on 16 vCPUs (Intel Xeon Platinum 8488C).", "r²SCAN single point (56 atoms, 42 k-points, spin-polarised, cell with vacuum): 20 min on 16 vCPUs (AMD EPYC).", "Together these used 13 vCPU-hours.", "These runs were for 4 cuts of its faces together."]}}